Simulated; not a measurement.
{"material": "AlN/Al₀.₅₆₂₅Ga₀.₄₃₇₅N on AlN(0001)", "family": "junctions of wurtzite nitrides and oxides", "design": {"substrate": "AlN", "face": "0001", "first": "AlN", "second": "Al0.5625Ga0.4375N"}, "junction": "AlN/Al₀.₅₆₂₅Ga₀.₄₃₇₅N on AlN(0001)", "substrate": "AlN", "face": "0001", "method": "VASP. Each layer is strained to the substrate's lattice and relaxed in r²SCAN+rVV10. Its band edges are HSE06's, plus the shift that spin–orbit coupling gives the valence edge in r²SCAN. A superlattice of the two, relaxed in r²SCAN, lines them up. An alloy's conduction edge is the centre of its lowest unfolded valley.", "check_against_measurements": {"summary": "Against ten measured wurtzite junctions, all with GaN or ZnO as one side, changes in the barrier for holes were worse than predicting none. That comes from ScAlN on GaN, which missed a second-hand value (Jin et al., 2020, as quoted by Lonergan et al., 2026) by 0.79 eV. Our DFT code gives the same barrier within 0.01, and the cause is unchecked. Scandium was left out of these rules after that was seen. The other nine missed by 0.07 on average, where their measured barriers average only 0.11 and none is over 0.25, so they miss the bar too. Of four barriers for electrons, two came out at about half the measured value, and one at over twice it. Larger barriers are unchecked, and the gaps weren't scored.", "properties": {"barrier for electrons": {"bar": "missed, with only four measured junctions against the six needed, which were 0.18 eV off on barriers that average 0.33", "least_change_taken_as_resolved": "0.35 eV"}, "barrier for holes": {"bar": "missed, with an error in a change of 0.25 eV, or 0.09 without one junction with scandium, where predicting no change has 0.17 and the bar is half of that", "least_change_taken_as_resolved": "0.35 eV"}}, "failed": {"barrier for holes, counting one junction with scandium, which was then left out of the family": "an error in a change of 0.25 eV, against a bar of 0.09 and 0.17 for predicting no change"}}, "limits": "The atoms are at rest and the interfaces abrupt. Each layer is taken as coherent and uniform, whether or not it could be grown so. This method's gaps are mostly too small, by up to about 0.3 eV in cubic III–V compounds, 0.5 in cubic II–VI ones and 0.9 in ZnO, so it can close a narrow gap that is really open. On this polar face the layers' polarisation gives them fields. The barriers are the steps at the interfaces, without those. An alloy's small cell can split its top valence bands without any strain, which lifts its valence edge. The small cell also mixes the valleys, so the conduction edge can lie 0.3 eV above the cell's lowest level, and is then uncertain by about 0.1. The line-up is the mean over two cuts of the alloy's cell, of which the first is shown.", "definition": "A barrier is the step in energy that a carrier meets in passing from the first layer into the second, as the mean of the superlattice's two interfaces. For electrons it is the second layer's conduction edge less the first's, and for holes the first layer's valence edge less the second's.", "barriers_eV": {"HSE06": {"electrons": -0.743, "holes": -0.355}, "HSE06 with spin–orbit coupling": {"electrons": -0.743, "holes": -0.355}}, "alignment_as_calculated": "of type I, with both carriers in the second layer", "fields_along_0001_in_the_superlattices_layers_MV_per_cm": [2.9, -3.1], "first_layer": {"material": "AlN", "cell": "four atoms", "unstrained_a_by_Vegards_law_A": 3.102, "mean_strain_in_plane_percent": 0.0, "strain_along_growth_axis_percent": 0.0, "mean_tensile_stress_in_plane_GPa": 0.0, "mean_bond_lengths_A": {"Al–N": 1.888}, "band_gap_eV": {"HSE06": 5.637, "HSE06 with spin–orbit coupling": 5.636}, "HSE06_valleys_above_conduction_edge_eV": {"Γ": [-0.0], "U": [0.67, 0.67, 0.67], "K": [0.71], "M": [1.55, 1.55, 1.55]}, "r2SCAN_splitting_of_top_two_valence_bands_eV": 0.223, "structure_before_relaxing": {"cell_A": [[3.102, 0.0, 0.0], [-1.551, 2.686, 0.0], [0.0, 0.0, 4.97]], "symbols": ["Al", "N", "Al", "N"], "positions_A": [[-0.0, 1.791, 1.242], [-0.0, 1.791, 3.106], [1.551, 0.895, 3.728], [1.551, 0.895, 0.621]]}, "structure_after_relaxing": {"cell_A": [[3.102, 0.0, 0.0], [-1.551, 2.686, 0.0], [0.0, 0.0, 4.97]], "symbols": ["Al", "N", "Al", "N"], "positions_A": [[0.0, 1.791, 1.226], [-0.0, 1.791, 3.123], [1.551, 0.895, 3.711], [1.551, 0.895, 0.638]]}}, "second_layer": {"material": "Al0.5625Ga0.4375N", "cell": "one special quasirandom structure of 32 atoms", "unstrained_a_by_Vegards_law_A": 3.137, "mean_strain_in_plane_percent": -1.12, "strain_along_growth_axis_percent": 0.74, "mean_tensile_stress_in_plane_GPa": -5.2, "mean_bond_lengths_A": {"Al–N": 1.882, "Ga–N": 1.933}, "band_gap_eV": {"HSE06": 4.539, "HSE06 with spin–orbit coupling": 4.539}, "HSE06_valleys_above_conduction_edge_eV": {"Γ": [0.0], "U": [1.28, 1.28, 1.27], "K": [1.61], "M": [2.23, 2.23, 2.22]}, "r2SCAN_splitting_of_top_two_valence_bands_by_strain_and_the_cells_low_symmetry_eV": 0.022, "structure_before_relaxing": {"cell_A": [[6.204, 0.0, 0.0], [-3.102, 5.373, 0.0], [0.0, 0.0, 10.192]], "symbols": ["Al", "N", "Al", "N", "Ga", "N", "Al", "N", "Ga", "N", "Al", "N", "Al", "N", "Ga", "N", "Al", "N", "Ga", "N", "Al", "N", "Ga", "N", "Ga", "N", "Al", "N", "Al", "N", "Ga", "N"], "positions_A": [[-0.0, 1.791, 1.274], [-0.0, 1.791, 3.185], [1.551, 0.895, 3.822], [1.551, 0.895, 0.637], [-0.0, 1.791, 6.37], [-0.0, 1.791, 8.281], [1.551, 0.895, 8.918], [1.551, 0.895, 5.733], [-1.551, 4.477, 1.274], [-1.551, 4.477, 3.185], [-0.0, 3.582, 3.822], [-0.0, 3.582, 0.637], [-1.551, 4.477, 6.37], [-1.551, 4.477, 8.281], [-0.0, 3.582, 8.918], [-0.0, 3.582, 5.733], [3.102, 1.791, 1.274], [3.102, 1.791, 3.185], [4.653, 0.895, 3.822], [4.653, 0.895, 0.637], [3.102, 1.791, 6.37], [3.102, 1.791, 8.281], [4.653, 0.895, 8.918], [4.653, 0.895, 5.733], [1.551, 4.477, 1.274], [1.551, 4.477, 3.185], [3.102, 3.582, 3.822], [3.102, 3.582, 0.637], [1.551, 4.477, 6.37], [1.551, 4.477, 8.281], [3.102, 3.582, 8.918], [3.102, 3.582, 5.733]]}, "structure_after_relaxing": {"cell_A": [[6.204, 0.0, 0.0], [-3.102, 5.373, 0.0], [0.0, 0.0, 10.199]], "symbols": ["Al", "N", "Al", "N", "Ga", "N", "Al", "N", "Ga", "N", "Al", "N", "Al", "N", "Ga", "N", "Al", "N", "Ga", "N", "Al", "N", "Ga", "N", "Ga", "N", "Al", "N", "Al", "N", "Ga", "N"], "positions_A": [[0.009, 1.787, 1.278], [0.037, 1.81, 3.177], [1.554, 0.9, 3.82], [1.554, 0.93, 0.623], [0.01, 1.79, 6.368], [0.034, 1.77, 8.307], [1.557, 0.893, 8.92], [1.587, 0.879, 5.705], [-1.553, 4.483, 1.301], [-1.553, 4.477, 3.256], [-0.002, 3.576, 3.831], [-0.002, 3.547, 0.659], [-1.551, 4.482, 6.342], [-1.552, 4.522, 8.24], [-0.004, 3.59, 8.915], [-0.002, 3.615, 5.72], [3.093, 1.789, 1.28], [3.064, 1.814, 3.172], [4.651, 0.905, 3.825], [4.651, 0.932, 0.688], [3.094, 1.792, 6.359], [3.064, 1.77, 8.247], [4.644, 0.895, 8.926], [4.62, 0.882, 5.769], [1.553, 4.473, 1.301], [1.554, 4.436, 3.245], [3.105, 3.573, 3.841], [3.105, 3.544, 0.649], [1.552, 4.471, 6.342], [1.55, 4.479, 8.228], [3.104, 3.581, 8.904], [3.105, 3.577, 5.741]]}}, "superlattice_before_relaxing": {"cell_A": [[6.204, 0.0, 0.0], [-3.102, 5.373, 0.0], [0.0, 0.0, 30.209]], "symbols": ["Al", "N", "Al", "N", "Al", "N", "Al", "N", "Al", "N", "Al", "N", "Al", "N", "Al", "N", "Al", "N", "Al", "N", "Al", "N", "Al", "N", "Al", "N", "Al", "N", "Al", "N", "Al", "N", "Al", "N", "Al", "N", "Al", "N", "Al", "N", "Al", "N", "Al", "N", "Al", "N", "Al", "N", "Al", "N", "Al", "N", "Ga", "N", "Al", "N", "Ga", "N", "Al", "N", "Al", "N", "Ga", "N", "Al", "N", "Ga", "N", "Al", "N", "Ga", "N", "Ga", "N", "Al", "N", "Al", "N", "Ga", "N", "Al", "N", "Al", "N", "Ga", "N", "Al", "N", "Al", "N", "Ga", "N", "Ga", "N", "Al", "N"], "positions_A": [[-0.0, 1.791, 1.226], [-0.0, 1.791, 3.123], [1.551, 0.895, 3.711], [1.551, 0.895, 0.638], [-0.0, 1.791, 6.196], [-0.0, 1.791, 8.093], [1.551, 0.895, 8.681], [1.551, 0.895, 5.608], [-0.0, 1.791, 11.166], [-0.0, 1.791, 13.063], [1.551, 0.895, 13.651], [1.551, 0.895, 10.578], [-1.551, 4.477, 1.226], [-1.551, 4.477, 3.123], [-0.0, 3.582, 3.711], [-0.0, 3.582, 0.638], [-1.551, 4.477, 6.196], [-1.551, 4.477, 8.093], [-0.0, 3.582, 8.681], [-0.0, 3.582, 5.608], [-1.551, 4.477, 11.166], [-1.551, 4.477, 13.063], [-0.0, 3.582, 13.651], [-0.0, 3.582, 10.578], [3.102, 1.791, 1.226], [3.102, 1.791, 3.123], [4.653, 0.895, 3.711], [4.653, 0.895, 0.638], [3.102, 1.791, 6.196], [3.102, 1.791, 8.093], [4.653, 0.895, 8.681], [4.653, 0.895, 5.608], [3.102, 1.791, 11.166], [3.102, 1.791, 13.063], [4.653, 0.895, 13.651], [4.653, 0.895, 10.578], [1.551, 4.477, 1.226], [1.551, 4.477, 3.123], [3.102, 3.582, 3.711], [3.102, 3.582, 0.638], [1.551, 4.477, 6.196], [1.551, 4.477, 8.093], [3.102, 3.582, 8.681], [3.102, 3.582, 5.608], [1.551, 4.477, 11.166], [1.551, 4.477, 13.063], [3.102, 3.582, 13.651], [3.102, 3.582, 10.578], [0.009, 1.787, 16.188], [0.037, 1.81, 18.088], [1.554, 0.9, 18.73], [1.554, 0.93, 15.533], [0.01, 1.79, 21.279], [0.034, 1.77, 23.218], [1.557, 0.893, 23.83], [1.587, 0.879, 20.616], [-1.553, 4.483, 16.211], [-1.553, 4.477, 18.167], [-0.002, 3.576, 18.741], [-0.002, 3.547, 15.57], [-1.551, 4.482, 21.252], [-1.552, 4.522, 23.151], [-0.004, 3.59, 23.826], [-0.002, 3.615, 20.631], [3.093, 1.789, 16.19], [3.064, 1.814, 18.083], [4.651, 0.905, 18.735], [4.651, 0.932, 15.598], [3.094, 1.792, 21.269], [3.064, 1.77, 23.158], [4.644, 0.895, 23.836], [4.62, 0.882, 20.68], [1.553, 4.473, 16.212], [1.554, 4.436, 18.155], [3.105, 3.573, 18.752], [3.105, 3.544, 15.56], [1.552, 4.471, 21.253], [1.55, 4.479, 23.138], [3.104, 3.581, 23.814], [3.105, 3.577, 20.652], [0.009, 1.787, 26.387], [0.037, 1.81, 28.286], [1.554, 0.9, 28.929], [1.554, 0.93, 25.732], [-1.553, 4.483, 26.41], [-1.553, 4.477, 28.365], [-0.002, 3.576, 28.94], [-0.002, 3.547, 25.769], [3.093, 1.789, 26.389], [3.064, 1.814, 28.281], [4.651, 0.905, 28.934], [4.651, 0.932, 25.797], [1.553, 4.473, 26.411], [1.554, 4.436, 28.354], [3.105, 3.573, 28.95], [3.105, 3.544, 25.758]]}, "superlattice_after_relaxing": {"cell_A": [[6.204, 0.0, 0.0], [-3.102, 5.373, 0.0], [0.0, 0.0, 30.209]], "symbols": ["Al", "N", "Al", "N", "Al", "N", "Al", "N", "Al", "N", "Al", "N", "Al", "N", "Al", "N", "Al", "N", "Al", "N", "Al", "N", "Al", "N", "Al", "N", "Al", "N", "Al", "N", "Al", "N", "Al", "N", "Al", "N", "Al", "N", "Al", "N", "Al", "N", "Al", "N", "Al", "N", "Al", "N", "Al", "N", "Al", "N", "Ga", "N", "Al", "N", "Ga", "N", "Al", "N", "Al", "N", "Ga", "N", "Al", "N", "Ga", "N", "Al", "N", "Ga", "N", "Ga", "N", "Al", "N", "Al", "N", "Ga", "N", "Al", "N", "Al", "N", "Ga", "N", "Al", "N", "Al", "N", "Ga", "N", "Ga", "N", "Al", "N"], "positions_A": [[0.005, 1.793, 1.236], [0.003, 1.791, 3.125], [1.551, 0.893, 3.719], [1.551, 0.899, 0.62], [-0.0, 1.791, 6.203], [-0.0, 1.792, 8.095], [1.551, 0.896, 8.69], [1.551, 0.894, 5.61], [-0.0, 1.79, 11.176], [-0.001, 1.789, 13.067], [1.551, 0.898, 13.669], [1.551, 0.896, 10.581], [-1.551, 4.477, 1.216], [-1.551, 4.477, 3.113], [-0.001, 3.582, 3.716], [-0.0, 3.576, 0.623], [-1.551, 4.477, 6.206], [-1.551, 4.477, 8.097], [0.0, 3.582, 8.692], [-0.001, 3.583, 5.608], [-1.551, 4.479, 11.178], [-1.551, 4.481, 13.071], [-0.001, 3.58, 13.66], [0.001, 3.583, 10.584], [3.096, 1.792, 1.236], [3.099, 1.791, 3.125], [4.653, 0.894, 3.713], [4.653, 0.898, 0.675], [3.102, 1.791, 6.203], [3.102, 1.792, 8.095], [4.653, 0.896, 8.69], [4.653, 0.895, 5.607], [3.102, 1.79, 11.176], [3.103, 1.789, 13.067], [4.653, 0.9, 13.672], [4.653, 0.896, 10.581], [1.551, 4.469, 1.226], [1.551, 4.474, 3.119], [3.103, 3.583, 3.716], [3.102, 3.576, 0.624], [1.551, 4.477, 6.203], [1.551, 4.477, 8.095], [3.102, 3.582, 8.692], [3.103, 3.583, 5.608], [1.551, 4.48, 11.18], [1.551, 4.481, 13.075], [3.103, 3.58, 13.658], [3.102, 3.583, 10.585], [0.003, 1.791, 16.189], [0.034, 1.812, 18.091], [1.554, 0.9, 18.717], [1.551, 0.932, 15.565], [0.01, 1.79, 21.269], [0.035, 1.771, 23.216], [1.557, 0.893, 23.822], [1.587, 0.88, 20.611], [-1.552, 4.476, 16.204], [-1.553, 4.475, 18.166], [-0.002, 3.577, 18.736], [-0.002, 3.543, 15.545], [-1.551, 4.483, 21.243], [-1.552, 4.523, 23.148], [-0.004, 3.59, 23.818], [-0.001, 3.617, 20.63], [3.099, 1.792, 16.185], [3.068, 1.815, 18.083], [4.65, 0.903, 18.73], [4.654, 0.934, 15.574], [3.093, 1.792, 21.261], [3.064, 1.77, 23.155], [4.645, 0.896, 23.827], [4.619, 0.881, 20.681], [1.552, 4.473, 16.195], [1.553, 4.436, 18.148], [3.104, 3.574, 18.744], [3.105, 3.543, 15.541], [1.552, 4.472, 21.247], [1.55, 4.479, 23.138], [3.105, 3.581, 23.807], [3.104, 3.577, 20.65], [0.01, 1.786, 26.378], [0.039, 1.809, 28.28], [1.551, 0.901, 28.929], [1.555, 0.93, 25.73], [-1.552, 4.484, 26.403], [-1.551, 4.478, 28.369], [-0.001, 3.573, 28.934], [-0.003, 3.547, 25.768], [3.094, 1.787, 26.384], [3.064, 1.81, 28.284], [4.654, 0.904, 28.929], [4.651, 0.933, 25.796], [1.552, 4.474, 26.402], [1.552, 4.436, 28.352], [3.103, 3.573, 28.937], [3.105, 3.544, 25.76]]}, "run_times": ["r²SCAN+rVV10 relaxation of a strained layer in VASP, 2 runs (4 to 32 atoms): 98 to 714 s each on 16 vCPUs (AMD EPYC, Intel Xeon).", "r²SCAN and HSE06 levels of a strained layer in VASP, 2 runs (4 to 32 atoms): 66 to 1,577 s each on 16 vCPUs (AMD EPYC, Intel Xeon).", "r²SCAN levels of a strained layer, without and with spin–orbit coupling, in VASP, 2 runs (4 to 32 atoms): 37 to 665 s each on 16 vCPUs (Intel Xeon).", "r²SCAN relaxation of the superlattice in VASP, 2 runs (96 atoms): 562 to 598 s each on 60 vCPUs (Intel Xeon)."]}